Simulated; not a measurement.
{"formula": "C6H14Mn2N2O10P2", "space_group": "P2_1/c", "property": "refractive index and optical absorption", "method": {"name": "r²SCAN+rVV10 by independent particles, moved to HSE06's gap, without excitons, local fields, phonons or spin–orbit coupling", "program": "dft", "known_error": "We have no test on magnets, and in our tests on 54 other crystals with direct gaps over 1.2 eV, it missed the refractive index measured below the gap by 3% on average."}, "notes": ["In a magnet one shift for all transitions is crude, and those within an ion's own shell, which colour many such crystals, are missing.", "The onsets share the error of HSE06's gap. In our tests on eight chalcogenides of divalent manganese, HSE06 missed the measured gap by 0.3 eV on average, and was about 1 eV too narrow in the one oxide.", "Coordinates of k are in the reciprocal axes of the conventional cell.", "The remaining notes are on the crystal's structure and ground state.", "Without a U, the gap in r²SCAN+rVV10 of a compound with moments on an open d shell can be several times too narrow.", "r²SCAN+rVV10 can choose the wrong magnetic order, or give one to a crystal that really has none."], "caution": "Some of these results are doubtful; see the notes after them.", "values": {"refractive_index_at_long_wavelengths": 1.63, "electronic_permittivity": 2.66, "refractive_index_at_589_nm": 1.65, "refractive_index_at_589_nm_by_polarisation": {"at 36° from c": 1.62, "along b": 1.62, "at 27° from a": 1.7}, "birefringence_at_long_wavelengths": 0.077, "birefringence_at_589_nm": 0.085, "abbe_number": 52, "onset_of_direct_absorption_at_1_per_μm_eV": 3.86, "onset_above_band_gap_eV": 0.03, "onset_of_direct_absorption_at_10_per_μm_eV": 4.15, "direct_absorption_at_589_nm_per_μm": 0, "efficiency_of_an_ideal_solar_cell_0.5_μm_thick_by_direct_absorption_percent": 0.1}, "structure": {"cell": {"a": 6.007, "b": 10.63, "c": 10.313, "beta": 99.07}, "sites": [["N", "4e", 0.2057, 0.0697, 0.0118], ["H", "4e", 0.0504, 0.1958, 0.1254], ["H", "4e", 0.0856, 0.6799, 0.5387], ["H", "4e", 0.0671, 0.0188, 0.8202], ["H", "4e", 0.2981, 0.0325, 0.0985], ["H", "4e", 0.3062, 0.5692, 0.3868], ["H", "4e", 0.3036, 0.137, 0.9744], ["H", "4e", 0.26, 0.7151, 0.7693], ["Mn", "4e", 0.3843, 0.1119, 0.4083], ["C", "4e", -0.0018, 0.1286, 0.0469], ["C", "4e", 0.0721, 0.5529, 0.0378], ["C", "4e", 0.1503, 0.5283, 0.4088], ["P", "4e", 0.4687, 0.6543, 0.7703], ["O", "4e", 0.0146, 0.1174, 0.382], ["O", "4e", 0.2677, 0.5655, 0.0098], ["O", "4e", 0.3827, 0.1851, 0.6009], ["O", "4e", 0.4148, 0.513, 0.7509], ["O", "4e", 0.4368, 0.2059, 0.8487]], "relaxed_in": "r²SCAN+rVV10", "starting_structure": "a measured one from the Crystallography Open Database"}, "ground_state": {"method": "r²SCAN+rVV10", "program": "dft", "energy_above_hull_meV_per_atom": 157, "magnetic_order": "antiferromagnetic"}, "notes_on_the_results": {"notes": ["Every transition is moved up by 1.76 eV, which makes the least direct gap 3.83 eV, as in HSE06. That is also its band gap.", "The transition across r²SCAN+rVV10's least direct gap, at the zone-boundary point k = (0.5, 0, 0), is forbidden or nearly so: its Kane energy 2|p|²/m is under 0.01 eV. No transition at that point up to 3.0 eV higher has a mean Kane energy of 1 eV.", "Some polarisation reaches 1 per μm at 3.85 eV, but from 4.24 to 5.10 eV none does, and only at 5.15 eV do they all. The first polarisation lies along b and the last at 27° from c, 90° apart. In between, the strongest absorption falls back to 0.00 per μm, at 4.35 eV.", "Up to 11 eV, the mean ε₂, smoothed by 0.1 eV, has peaks of 0.32 at 4.1 eV, 0.49 at 5.2 eV, 1.1 at 7.2 eV and 2.1 at 9.9 eV.", "A weaker band lies below the main absorption, and the onset at 1 per μm may be either's."]}, "run_times": {"this_property": ["HSE06 single point with band energies (72 atoms, 12 k-points, bands at 6 k-points, spin-polarised): 91 s on 32 vCPUs (AMD EPYC).", "r²SCAN+rVV10 single point with independent-particle optics (72 atoms, 60 k-points, 30-point k-mesh for the optics, 332 bands, k·p interpolation between the k-points, spin-polarised): 3.3 min on 16 vCPUs (AMD EPYC).", "r²SCAN+rVV10 single point with independent-particle optics (72 atoms, 60 k-points, 1 k-point for the optics, 111 empty bands, spin-polarised): 3.9 min on 16 vCPUs (AMD EPYC).", "Together these used 2.7 vCPU-hours."]}}